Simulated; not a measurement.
{"formula": "TaTe4I", "space_group": "P-1", "property": "point defect", "of": {"defect": "Br on I's site"}, "method": {"name": "HSE06 supercell at one k-point, with the atoms held where r²SCAN+rVV10 left them after a search in PBEsol, and corrected for its size", "program": "VASP 6.6.1, with our DFT code for the band gap and the permittivities, and pydefect 0.10.1 for the correction"}, "notes": ["An electron that might trap itself beside it wasn't sought. Only the nearest neighbours are listed, so longer bonds may be left out."], "caution": "Some of these results are doubtful; see the notes after them.", "values": {"host_band_gap_eV": 0.68, "stable_charges": null, "transition_levels": null}, "structure": {"cell": {"a": 6.729, "b": 7.918, "c": 8.568, "alpha": 112.53, "beta": 102.53, "gamma": 101.03}, "sites": [["Ta", "2i", 0.2495, 0.0013, 0.4989], ["Te", "2i", 0.0315, 0.8773, 0.7069], ["Te", "2i", 0.1198, 0.3288, 0.6704], ["Te", "2i", 0.3836, 0.8568, 0.1916], ["Te", "2i", 0.4614, 0.7483, 0.5751], ["I", "2i", 0.2489, 0.4004, 0.0728]], "relaxed_in": "r²SCAN+rVV10", "starting_structure": "a calculated one from the Materials Project"}, "ground_state": {"method": "r²SCAN+rVV10", "program": "our DFT code", "energy_above_hull_meV_per_atom": 0, "magnetic_order": "none"}, "notes_on_the_results": {"notes": ["Charges from +2 to −2 were calculated, in a supercell of 48 atoms whose images lie 11.3 Å apart. There, at one mean-value k-point, away from Γ, VASP relaxed 15 defect structures with PBEsol, and then, with r²SCAN+rVV10, the best at each charge that the defect held. A relaxation stops, often at its first step in the second functional, once it is predicted to gain under 4 meV more in the first or 8 meV in the second, and that gain is counted. One that runs out of steps may have up to 50 meV left. The size correction (after Kumagai and Oba) uses a static permittivity of 10 to 39 by axis, from our DFT code's perturbation theory with r²SCAN. That functional gives this crystal a direct gap of only 0.50 eV, so the permittivity is a rough one, from a coarse k-mesh that avoids the points of high symmetry.", "VASP then ran HSE06 on two of the defect's structures and on the perfect cell, with the atoms held. Those are the states that were stable in r²SCAN or might become so, and the hybrid hasn't tested any other charge. The valence-band top is the perfect cell's highest level, moved by r²SCAN's step from its k-point to the true top, and the gap of 0.7 eV is HSE06's by our DFT code. These values leave out spin–orbit coupling, which narrows the ground state's gap by 0.08 eV.", "A charge of −2 isn't counted, since its last carriers are probably the band's own, which only so small a cell holds near the defect.", "As the Fermi level rises through the gap, the defect's charge seems to go from 0 to −2. (0/−2) isn't settled: at a charge of −1, its hole might trap itself in so polar a crystal, and no distortion that would trap it was calculated. Whatever that state's energy, the charges 0 and −2 cross 0.66 eV above the valence-band top and 0.02 eV below the conduction-band bottom. The charge of 0 may not be stable at all, since the state at a charge of −1 may lie lower. No positive state was found to be stable in the gap.", "Counting from the valence-band top, the study from r²SCAN+rVV10's energies, in the same gap, has no level in the gap.", "At a charge of 0, it has 2 Te at 2.97 to 3.08 Å, where I had 2 Te at 3.16 to 3.23 Å. At a charge of −2, it has 2 Te at 2.92 to 3.28 Å, where I had 2 Te at 3.16 to 3.23 Å.", "The remaining notes are on the crystal's structure and ground state.", "In r²SCAN+rVV10, a gap as narrow as this crystal's is often half the real one, or less."], "on_the_method": {"known_error": "This sort of defect wasn't checked systematically, but donors' levels deeper than 0.1 eV were 0.3 eV from measured ones on average, and anion vacancies' 0.5 eV."}}, "run_times": {"this_property": ["Our DFT code, r²SCAN single point (12 atoms, 36 k-points): 15 s on 4 vCPUs (AMD EPYC).", "Our DFT code, r²SCAN single point (12 atoms, 120 k-points): 14 s on 16 vCPUs (AMD EPYC).", "Our DFT code, r²SCAN single point with band energies, 3 runs (12 atoms, 72 k-points): from 12 s (bands at 30 k-points) to 35 s (bands at 204 k-points) on 16 vCPUs (AMD EPYC), summing to 64 s.", "Our DFT code, HSE06 single point with band energies (12 atoms, 48 k-points, bands at 5 k-points): 3.3 min on 32 vCPUs (AMD EPYC).", "Our DFT code, HSE06 single point (12 atoms, 48 k-points): 2.1 min on 32 vCPUs (AMD EPYC).", "Our DFT code, r²SCAN single point with band energies (12 atoms, 60 k-points, bands at 4 k-points): 28 s on 4 vCPUs (AMD EPYC).", "Our DFT code, r²SCAN DFPT permittivity and Born charges with their ground state (12 atoms, 36 k-points): 7.5 min on 16 vCPUs (AMD EPYC).", "Our DFT code, r²SCAN DFPT Γ-point phonons with their ground state (12 atoms, 36 k-points): 67 s on 16 vCPUs (AMD EPYC).", "pydefect, finite-size charge corrections, 14 runs: 2 to 4 s each on 4 vCPUs, summing to 47 s.", "Its runs, timed or not, include those on the perfect crystal, and the semilocal search for the defect's structures."]}}